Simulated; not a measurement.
{"formula": "CuTa2O6", "space_group": "Imm2", "property": "orbital make-up of the electronic states", "method": {"name": "r²SCAN+U (U = 3 eV on Cu), with Löwdin's projections of the states", "program": "our DFT code", "known_error": "In our tests on eleven compounds of Cr to Ni, VASP's U, which acts on other orbitals than our DFT code's, gave the d states 1 to 9 points more of the valence edge, in one made the lowest empty state another band's, and moved the d states' centre up by up to 0.4 eV and the anion's p down by up to 0.6 in the five where those were compared, while another choice of orbitals often changes a share by 10 to 60% of itself."}, "notes": ["Our DFT code projects the states on free atoms' orbitals, made orthogonal by Löwdin's method, and our own script averages over energy, so counts and shares are approximate.", "A shell's centre is the mean energy of the middle 80% of its filled states, over all its element's atoms, and its marks are the means around their 10% and 90% points. Its count includes its share of the bonds, so a formally empty shell has one too.", "What a shell has below the lowest energy that is counted, as in the 2s bands of N, O and F, is left out, so its count can be short.", "Energies are from the valence-band top, and states are counted down to −12 eV. A shell may have gaps between its marks, so its centre is a mean and needn't be a level. Weight in a distant band can pull a mark far out, and the centre too.", "The U lowers the filled states of the shell that it acts on and raises the empty ones, so these figures depend on its size.", "The shares of the highest filled and the lowest empty state are means over any states that are degenerate with them. Those within 0.3 eV can differ, since a flatter band nearby can outweigh that state.", "The rest of the states lies in shells that aren't named, such as most elements' outer s, or in no orbital, as between the atoms. Most metals' empty p shells aren't projected on, so their neighbours' counts and shares take in part of that weight.", "These states are calculated without spin–orbit coupling, which would split Ta 5d.", "The remaining notes are on the crystal's structure and ground state.", "In our tests on ten oxides and oxychlorides of divalent Cu, the gap in r²SCAN with a U missed measured ones by 0.4 eV on average, and was from 1.0 too narrow to 0.4 too wide.", "r²SCAN+U can choose the wrong magnetic order, or give one to a crystal that really has none."], "caution": "The crystal's structure or ground state is in some doubt; see the notes after the results.", "values": {"filled_shells": {"Cu 3d": {"electrons_per_atom": 9.2, "centre_eV": -3.21, "lower_mark_eV": -5.3, "upper_mark_eV": -1.0}, "Ta 5d": {"electrons_per_atom": 2.3, "centre_eV": -3.77, "lower_mark_eV": -5.5, "upper_mark_eV": -1.4}, "O 2p": {"electrons_per_atom": 4.9, "centre_eV": -2.47, "lower_mark_eV": -5.2, "upper_mark_eV": -0.4}}, "shares_within_0.3_eV_of_the_valence_band_top_percent": {"O 2p": 88, "Cu 3d": 9, "Ta 5d": 1, "the rest": 2}, "shares_within_0.3_eV_of_the_conduction_band_bottom_percent": {"Cu 3d": 63, "O 2p": 26, "Ta 5d": 8, "the rest": 3}, "shares_of_the_highest_filled_state_percent": {"O 2p": 92, "Cu 3d": 6, "Ta 5d": 1, "the rest": 1}, "shares_of_the_lowest_empty_state_percent": {"Cu 3d": 67, "O 2p": 23, "Ta 5d": 7, "the rest": 4}}, "structure": {"cell": {"a": 5.648, "b": 7.431, "c": 5.179}, "sites": [["Cu", "2a", 0, 0, 0], ["Ta", "4d", 0, 0.2539, 0.4264], ["O", "2a", 0, 0, 0.5702], ["O", "2b", 0, 0.5, 0.3128], ["O", "8e", 0.2249, 0.1852, 0.1342]], "relaxed_in": "r²SCAN+U (U = 3 eV on Cu)", "starting_structure": "a calculated one from the Materials Project"}, "ground_state": {"method": "r²SCAN+U", "program": "our DFT code", "energy_above_hull_meV_per_atom": 67, "magnetic_order": "antiferromagnetic"}, "notes_on_the_results": {"notes": ["The remaining notes are on the crystal's structure and ground state.", "The crystal lies 67 meV per atom above another structure of this formula, one from OQMD in space group Pmmm.", "The electrons with a U may settle in several states, and this is the lowest that a search found in this cell."]}, "run_times": {"this_property": ["Our DFT code, r²SCAN+U single point with density of states (36 atoms, 4×4×4 k-mesh, 8×8×8 k-mesh for the density of states, spin-polarised): 2.8 min on 16 vCPUs (AMD EPYC)."]}}